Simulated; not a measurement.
{"formula": "Zr2Ni2AlBi", "space_group": "I-42d", "property": "band gap under pressure", "method": {"name": "r²SCAN, from cells of slightly less and more volume with the shape and atoms relaxed, at 0 K", "program": "dft", "known_error": "In our tests of r²SCAN on nine mostly stiff crystals without moments, the gap's dE/d ln V was on average 1.0 eV from the measured one and its dE/dP 7 meV per GPa, though a soft crystal's error per GPa can be many times that."}, "notes": ["The slopes leave out spin–orbit coupling, which can change them.", "The remaining notes are on the crystal's structure and ground state.", "In an intermetallic compound, boride, carbide or silicide of a transition metal, the gap in r²SCAN can be too wide as well as too narrow."], "caution": "Some of these results are doubtful; see the notes after them.", "structure": {"cell": {"a": 6.09, "c": 12.172}, "sites": [["Zr", "8c", 0, 0, 0.2425], ["Ni", "8d", 0.2361, 0.25, 0.125], ["Al", "4a", 0, 0, 0], ["Bi", "4b", 0, 0, 0.5]], "relaxed_in": "r²SCAN", "starting_structure": "a calculated one from the Open Quantum Materials Database"}, "values": {"gap_slope_with_pressure_meV_per_GPa": 6.8, "gap_slope_with_log_volume_eV": -0.84, "least_direct_gap_slope_with_log_volume_eV": -1.0, "hydrostatic_bulk_modulus_GPa": 124}, "ground_state": {"method": "r²SCAN", "program": "dft", "energy_above_hull_meV_per_atom": 0, "band_gap_eV": 0.69, "band_gap_with_spin_orbit_eV": 0.67, "magnetic_order": "none"}, "notes_on_the_results": {"notes": ["With 2% less and more volume (steps of 0.02 in ln V), and the shape and atoms relaxed, the pressure changes by +2.58 and −2.36 GPa, which is a bulk modulus of 124 GPa. Each 1% of volume changes a by 0.33% and c by 0.35%.", "The r²SCAN gap changes by +17 meV when squeezed and by −17 meV when stretched, so dE/d ln V is −0.84 eV and dE/dP is 6.8 meV per GPa.", "The least direct gap changes by +20 meV when squeezed and by −20 meV when stretched, so its dE/d ln V is −1.00 eV and its dE/dP is 8.1 meV per GPa.", "A slope of under 1 eV in the volume is within the method's error, so even its sign is unsure."]}, "run_times": {"this_property": ["r²SCAN relaxation in a fixed cell, 5 runs (12 atoms, 200 k-points): from 9 s (1 step) to 17 s (3 steps) on 16 vCPUs (AMD EPYC), summing to 62 s.", "r²SCAN single point with band energies, 3 runs (12 atoms, 5×5×5 k-mesh, bands at 32 k-points): 22 to 23 s each on 4 vCPUs (AMD EPYC), summing to 67 s.", "Together these used 21 vCPU-minutes."]}}